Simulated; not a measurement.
{"formula": "Sc12Fe6Sb", "space_group": "Im-3", "property": "plasma frequency and Fermi velocity", "method": {"name": "r²SCAN", "program": "The DFT code and BoltzTraP2 26.3.1", "known_error": "In our tests on 28 metals, its plasma frequencies missed the measured ones by 13% in the median and were mostly too high, most of all in the magnets Fe and FeSn, at 1.7 and 2.6 times the measured."}, "notes": ["BoltzTraP2 interpolated the bands from 211 irreducible k-points. The sums over the Fermi surface are at 300 K, without spin–orbit coupling. The plasma frequency is Drude's, unscreened. All electrons are taken to have one mean free path λ, which isn't calculated. Correlations that make electrons heavier are left out.", "These are the figures of the magnetic order that is given, and can change much with that order.", "The remaining notes are on the crystal's structure and ground state.", "r²SCAN puts the magnetic metals Cr, Fe and Co too low in energy beside many of their compounds, so one that has been made can seem unstable, most of all where that element is among its competing phases.", "r²SCAN can give a metal moments that are too large, or that the real one lacks, and can choose the wrong order."], "structure": {"cell": {"a": 9.097}, "sites": [["Sc", "24g", 0, 0.1973, 0.2943], ["Fe", "12e", 0.1168, 0, 0.5], ["Sb", "2a", 0, 0, 0]], "relaxed_in": "r²SCAN", "starting_structure": "a calculated one from the Alexandria database"}, "values": {"plasma_frequency_eV": 1.71, "rms_fermi_velocity_1e5_m_per_s": 1.55, "resistivity_times_mean_free_path_1e-16_ohm_m2": 29.8, "spin_polarisation_of_current_percent": 35}, "ground_state": {"method": "r²SCAN", "program": "dft", "energy_above_hull_meV_per_atom": 106, "magnetic_order": "ferromagnetic"}, "notes_on_the_results": {"notes": ["The mean plasma frequency is 1.40 eV for the majority spin and 0.98 eV for the minority spin, which add in squares. In these sums the two spins have 0.36 and 0.56 states per eV and atom, with root-mean-square velocities of 2.03 and 1.13 × 10⁵ m/s. With one relaxation time, the current's spin polarisation is 35%, in favour of the majority spin."]}, "run_times": {"this_property": ["r²SCAN single point with band energies, 7 runs (19 atoms, 256 k-points, spin-polarised): from 30 s (bands at 18 k-points) to 2.9 min (bands at 320 k-points) on 16 vCPUs (Intel Xeon), summing to 12 min.", "BoltzTraP2, band interpolation and Boltzmann transport, 4 runs (19 atoms, 21 bands): from 6 s (18 irreducible k-points) to 7 s (83 irreducible k-points) on 4 vCPUs (Intel Xeon), summing to 25 s.", "Together these used 3.2 vCPU-hours."]}}